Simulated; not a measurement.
{"formula": "Sr2LaCu3O6", "space_group": "P4/mmm", "property": "band gap", "method": {"name": "HSE06, without phonons or spin–orbit coupling", "program": "dft", "known_error": "In our tests on nine magnetic oxides of copper, HSE06's gap was always wider than the measured one, by 1.4 eV on average."}, "notes": ["Whether the gap is direct is judged in the zone of the magnetic cell, which is twice as large as the crystal's primitive cell and folds its bands.", "The remaining notes are on the crystal's structure and ground state.", "r²SCAN binds monovalent Cu in oxides too weakly against divalent Cu and the metal, by about 0.1 eV for each Cu atom in our test against measurement. So it makes Cu₂O unstable against CuO and Cu, though the real one is stable.", "r²SCAN can choose the wrong magnetic order, or give one to a crystal that really has none."], "structure": {"cell": {"a": 3.838, "c": 11.68}, "sites": [["Sr", "2g", 0, 0, 0.3059], ["La", "1a", 0, 0, 0], ["Cu", "1d", 0.5, 0.5, 0.5], ["Cu", "2h", 0.5, 0.5, 0.155], ["O", "2h", 0.5, 0.5, 0.3465], ["O", "4i", 0, 0.5, 0.1388]], "relaxed_in": "r²SCAN", "starting_structure": "a calculated one from the Alexandria database"}, "values": {"band_gap_eV": 2.37, "gap_type": "indirect", "least_direct_gap_eV": 2.91, "sizes_of_the_largest_moments_within_atomic_spheres_μB": {"Cu": 0.68}}, "ground_state": {"method": "r²SCAN", "program": "dft", "energy_above_hull_meV_per_atom": 34, "band_gap_eV": 0.32, "magnetic_order": "antiferromagnetic"}, "run_times": {"this_property": ["HSE06 single point with band energies (24 atoms, 18 k-points, bands at 5 k-points, spin-polarised): 47 s on 16 vCPUs (AMD EPYC)."]}}